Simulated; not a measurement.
{"formula": "La6MgRu2", "space_group": "C2/m", "property": "relaxed structure and formation energy", "method": {"name": "r²SCAN", "program": "dft", "known_error": "On alloys and other crystals with few anions or none in our tests, it missed measured formation enthalpies by 0.05 eV per atom and volumes by 1.5% on average. Its competing phases and elements may have used any of our builds. Put on one zero, their energies agreed within 0.13 meV per atom in nine of ten, but about one magnetic run in fifty ended in another state."}, "notes": ["A learned potential took the relaxation's first steps, and DFT finished it. No distortion of lower symmetry was looked for, except any that an order of spins or orbitals brings, so the crystal may be unstable against one.", "The hull is built from a list of measured and predicted phases of these elements, in the same method. Most of those were relaxed by a learned potential and then loosely by DFT, which in a few left the potential's cell as it was.", "In our tests the cohesive energies of 22 transition metals missed by 0.4 eV per atom on average, and a compound carries its elements' errors in proportion.", "The states at the Fermi level are averaged over about 0.1 eV.", "A label such as La1 counts that element's sites, in the structure's order.", "The formation energy is relative to double hcp La, hcp Mg and hcp Ru.", "Our list of phases has no other structure of this formula, so none was compared."], "values": {"formation_energy_eV_per_atom": -0.235, "energy_above_hull_meV_per_atom": 29, "cohesive_energy_eV_per_atom": 4.44, "band_gap_eV": 0.0, "states_at_fermi_level_per_eV_per_atom": 0.61, "unenhanced_sommerfeld_coefficient_mJ_per_K2_per_mol_of_atoms": 1.43, "density_g_per_cm3": 6.6, "volume_Å3_per_atom": 29.61, "magnetic_order": "none", "dimensions_of_bonding": 3, "is_polar": false, "nearest_neighbours_Å": {"La–Ru": 2.41, "La–La": 2.98, "La–Mg": 3.31}, "neighbours": {"La1": "7 La at 2.98 to 3.77 Å, 5 Ru (2 at 3.23, 2 at 3.54 and 1 at 3.64 Å) and 1 Mg at 3.31 Å", "La2": "4 Ru (1 at 2.81, 2 at 3.29 and 1 at 3.58 Å) and 9 La at 3.23 to 4.03 Å", "La3": "1 Ru at 2.41 Å, 3 Mg (2 at 3.56 and 1 at 3.63 Å) and 7 La at 3.77 to 3.96 Å", "Mg": "8 La (2 at 3.31, 4 at 3.56 and 2 at 3.63 Å) [cube]", "Ru": "10 La (1 at 2.41, 1 at 2.81 and 8 at 3.23 to 3.64 Å) and 1 Ru at 2.85 Å"}, "lowest_mixture_of_other_formulas": [{"formula": "La4MgRu", "space_group": "F-43m", "share_of_atoms": 0.667, "formation_energy_eV_per_atom": -0.236, "structure_is_from": "the Materials Project"}, {"formula": "La2Ru", "space_group": "Pnma", "share_of_atoms": 0.333, "formation_energy_eV_per_atom": -0.319, "structure_is_from": "OQMD"}], "energy_above_that_mixture_meV_per_atom": 29}, "structure": {"cell": {"a": 10.729, "b": 5.375, "c": 9.436, "beta": 101.67}, "sites": [["La", "4i", 0.0384, 0, 0.3569], ["La", "4i", 0.2979, 0, 0.6608], ["La", "4i", 0.3415, 0, 0.1365], ["Mg", "2a", 0, 0, 0], ["Ru", "4i", 0.3828, 0, 0.3976]], "relaxed_in": "r²SCAN", "before_relaxation": {"source": "a calculated one from the Alexandria database", "space_group": "C2/m", "cell": {"a": 10.659, "b": 5.376, "c": 9.446, "beta": 101.49}, "sites": [["La", "4i", 0.0385, 0, 0.3551], ["La", "4i", 0.2968, 0, 0.6619], ["La", "4i", 0.3417, 0, 0.1307], ["Mg", "2a", 0, 0, 0], ["Ru", "4i", 0.3822, 0, 0.3991]]}}, "notes_on_the_results": {"notes": ["No lower state came from starting with parallel or opposed spins."]}, "run_times": {"relaxation_and_ground_state": ["The learned potential PET-MAD, first guess at the structure, which DFT may not use (9 atoms): 13 s on 4 vCPUs (AMD EPYC).", "r²SCAN single point, 4 runs (9 atoms): from 16 s (160 k-points, light settings) to 20 s (144 k-points, light settings) on 4 vCPUs (AMD EPYC), summing to 72 s.", "r²SCAN single point, 9 runs: from 9 s to 31 s (both of those: 9 atoms, 144 k-points, spin-polarised, light settings) on 16 vCPUs (AMD EPYC), summing to 2.7 min.", "r²SCAN relaxation (9 atoms, 160 k-points, 7 steps): 24 s on 16 vCPUs (AMD EPYC).", "r²SCAN single point with band energies (9 atoms, 180 k-points, bands at 242 k-points): 22 s on 16 vCPUs (AMD EPYC).", "Together these used 61 vCPU-minutes."]}}